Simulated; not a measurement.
{"conductor": "Mo (bcc)", "space_group": "Im-3m (229)", "shape": "a free-standing (100) film", "atoms_in_the_bare_cut's_repeat": "Mo7", "nominal_thickness_nm_at_r²SCAN's_lattice": 1.1, "series": ["The (100) films of Mo (bcc)", "Conductors' bare films of about 1.15 nm in thickness"], "about": "The ballistic conductance counts the channels that are open along the current, with the atoms at rest. It's the most that this perfect periodic structure could pass, with ideal contacts, and isn't a resistivity: a real line conducts far less once it's longer than a mean free path, and roughness can scatter its surface's states most.", "method": "Plane-wave PAW DFT in VASP, in r²SCAN, PBEsol, RPBE and PBEsol+SOC, at 450 eV, with the datasets Mo_pv, about 15 Å of vacuum and no dipole correction. The structure is r²SCAN's, and in PBEsol and RPBE it's scaled evenly to that method's own bulk volume, without being relaxed again. PBEsol+SOC adds spin–orbit coupling to PBEsol's converged potential, without further self-consistency. The self-consistent run, which gives the work function, has a Gaussian smearing of 0.06 eV, and k-points that span 60 Å or more. In its fixed potential we took the bands and their slopes at 1024 k-points in r²SCAN, on a mesh that is 3 times as fine near the Fermi level. Our own script then continued each level linearly across its cell of that mesh, found the chemical potential at 300 K, and averaged the number of open channels over the electrons' energies. The bulk's values are calculated likewise, along the same direction. The nominal thickness is that of a layer that holds the conductor's atoms at the bulk's mean volume for an atom. The excess energy is at 0 K, over as much of the bulk crystal as its atoms make. 1 fΩ m² is 10⁻¹⁵ Ω m², and one quantum is 77.5 µS.", "structure_found_by": "It's a flat cut through the crystal. It keeps r²SCAN's bulk lattice along its plane, in the shortest repeat. PBEsol relaxed all its atoms, both as cut and from a shaken start with no symmetry. The shaken one ended no lower, to within 4 meV, so r²SCAN then relaxed the other. Longer repeats and other packings weren't searched, so it needn't be the lowest form, and a real film might reconstruct or break up. r²SCAN's relaxation has 0.1 eV of smearing, and k-points that span 40 Å or more. With those it also tried a start with parallel moments and one with mixed signs. The cell is 0.020 eV lower with moments, so it was relaxed again with them, and the other methods start from those. Each method's final run also started from larger moments, whose state is taken, with no further relaxation, if it's over 3 meV lower. Another magnetic order may be lower still.", "tests": "Our sums gave free electrons' exact conductance within 1% in one, two and three dimensions, but they can miscount at a node or a small gap, usually upwards, unless the mesh there is very fine. Several metals' bulk conductances are within about 1% of those that a second code, our DFT code, gave by another method, and CoSi's and CuAl2's within 3%. A finer mesh moved most tested bulks' by at most about 1%. In seven films, of Cu, Ru, Mo, NiAl, MoP, CoSi and NbAs, a cutoff of 600 eV, 5 Å more vacuum, denser k-points or a finer mesh for the bands moved r²SCAN's conductance by at most 1.1%, its excess energy by 0.4% and its work function by 0.03 eV (0.7%). ", "lab_check": "The conductance hasn't been checked against measurements. The work functions missed our check, on 24 clean faces of ten elements, in films of 1.5 nm or more, against Derry, Kern and Worth's recommended values (as arXiv:1902.07811 quotes them). On average r²SCAN's were 0.28 eV (5.9%) off, PBEsol's 0.20 eV (4.2%) and RPBE's 0.41 eV (8.7%), mostly too low, where our mark was 5%. Their changes between faces were 38 to 43% off, against a mark of 35%, though about 89% had the right sign.", "doubts": ["Some of these results are doubtful; see the notes after them."], "results": {"r²SCAN": {"ballistic_conductance_along": {"[001]": {"in_quanta_of_2e2_over_h_per_nm_of_width": 12.7, "per_area_of_the_cross_section_per_fOhm_m2": 0.894, "the_bulk's_per_fOhm_m2": 1.23, "over_the_bulk's": 0.726, "quanta_with_the_chemical_potential_shifted_by_eV": {"-0.2": 13.1, "-0.1": 11.6, "+0.1": 13.9, "+0.2": 14.5}, "percent_in_the_up_spin": 57, "conductivity_over_the_bulk's_if_all_states_had_one_lifetime": 0.443}, "[011]": {"in_quanta_of_2e2_over_h_per_nm_of_width": 13.3, "per_area_of_the_cross_section_per_fOhm_m2": 0.932, "the_bulk's_per_fOhm_m2": 1.15, "over_the_bulk's": 0.81, "quanta_with_the_chemical_potential_shifted_by_eV": {"-0.2": 13.5, "-0.1": 12.1, "+0.1": 14.4, "+0.2": 14.8}, "percent_in_the_up_spin": 56, "conductivity_over_the_bulk's_if_all_states_had_one_lifetime": 0.443}}, "density_of_states_at_the_chemical_potential_per_eV_and_atom_of_the_conductor": 0.778, "the_bulk's_density_of_states": 0.543, "work_function_eV": 3.78, "excess_energy_eV_per_atom": 0.628, "excess_energy_per_nominal_surface_J_m2": 3.54, "moments_in_the_atoms'_spheres_muB": {"least": -0.18, "most": 0.55, "sum": 0.95}}, "PBEsol": {"lengths_scaled_by": 0.992, "ballistic_conductance_along": {"[001]": {"in_quanta_of_2e2_over_h_per_nm_of_width": 15.6, "per_area_of_the_cross_section_per_fOhm_m2": 1.1, "the_bulk's_per_fOhm_m2": 1.31, "over_the_bulk's": 0.839, "quanta_with_the_chemical_potential_shifted_by_eV": {"-0.2": 11.0, "-0.1": 13.8, "+0.1": 15.3, "+0.2": 14.6}, "conductivity_over_the_bulk's_if_all_states_had_one_lifetime": 0.449}, "[011]": {"in_quanta_of_2e2_over_h_per_nm_of_width": 16.0, "per_area_of_the_cross_section_per_fOhm_m2": 1.13, "the_bulk's_per_fOhm_m2": 1.23, "over_the_bulk's": 0.916, "quanta_with_the_chemical_potential_shifted_by_eV": {"-0.2": 11.6, "-0.1": 14.7, "+0.1": 15.6, "+0.2": 15.0}, "conductivity_over_the_bulk's_if_all_states_had_one_lifetime": 0.449}}, "density_of_states_at_the_chemical_potential_per_eV_and_atom_of_the_conductor": 1.09, "the_bulk's_density_of_states": 0.584, "work_function_eV": 4.03, "excess_energy_eV_per_atom": 0.63, "excess_energy_per_nominal_surface_J_m2": 3.61, "moments_in_the_atoms'_spheres_muB": "none"}, "RPBE": {"lengths_scaled_by": 1.0062, "ballistic_conductance_along": {"[001]": {"in_quanta_of_2e2_over_h_per_nm_of_width": 14.8, "per_area_of_the_cross_section_per_fOhm_m2": 1.03, "the_bulk's_per_fOhm_m2": 1.25, "over_the_bulk's": 0.829, "quanta_with_the_chemical_potential_shifted_by_eV": {"-0.2": 10.2, "-0.1": 13.1, "+0.1": 14.8, "+0.2": 14.4}, "conductivity_over_the_bulk's_if_all_states_had_one_lifetime": 0.439}, "[011]": {"in_quanta_of_2e2_over_h_per_nm_of_width": 15.2, "per_area_of_the_cross_section_per_fOhm_m2": 1.06, "the_bulk's_per_fOhm_m2": 1.17, "over_the_bulk's": 0.907, "quanta_with_the_chemical_potential_shifted_by_eV": {"-0.2": 10.7, "-0.1": 13.8, "+0.1": 15.1, "+0.2": 14.8}, "conductivity_over_the_bulk's_if_all_states_had_one_lifetime": 0.439}}, "density_of_states_at_the_chemical_potential_per_eV_and_atom_of_the_conductor": 1.13, "the_bulk's_density_of_states": 0.602, "work_function_eV": 3.72, "excess_energy_eV_per_atom": 0.55, "excess_energy_per_nominal_surface_J_m2": 3.06, "moments_in_the_atoms'_spheres_muB": "none"}, "PBEsol+SOC": {"lengths_scaled_by": 0.992, "ballistic_conductance_along": {"[001]": {"in_quanta_of_2e2_over_h_per_nm_of_width": 13.3, "per_area_of_the_cross_section_per_fOhm_m2": 0.943, "the_bulk's_per_fOhm_m2": 1.3, "over_the_bulk's": 0.728, "quanta_with_the_chemical_potential_shifted_by_eV": {"-0.2": 10.1, "-0.1": 12.9, "+0.1": 14.5, "+0.2": 14.4}, "conductivity_over_the_bulk's_if_all_states_had_one_lifetime": 0.377}, "[011]": {"in_quanta_of_2e2_over_h_per_nm_of_width": 13.8, "per_area_of_the_cross_section_per_fOhm_m2": 0.977, "the_bulk's_per_fOhm_m2": 1.22, "over_the_bulk's": 0.799, "quanta_with_the_chemical_potential_shifted_by_eV": {"-0.2": 10.6, "-0.1": 13.6, "+0.1": 14.6, "+0.2": 14.6}, "conductivity_over_the_bulk's_if_all_states_had_one_lifetime": 0.377}}, "density_of_states_at_the_chemical_potential_per_eV_and_atom_of_the_conductor": 0.998, "the_bulk's_density_of_states": 0.583}}, "agreement_on_the_conductance_per_area": {"[001]": {"range_across_methods_as_percent_of_their_mean": 21, "it_is": "below the bulk's in every method"}, "[011]": {"range_across_methods_as_percent_of_their_mean": 19, "it_is": "below the bulk's in every method"}}, "inside_the_film": {"about": "In r²SCAN. The shares of the conductance along [001] weigh each state by its projections on the atoms' spheres, which favour d orbitals.", "layers": 7, "spacings_of_the_top_layers_in_the_bulk_and_here_A": [[1.577, 1.394], [1.577, 1.61], [1.577, 1.572]], "percent_of_the_conductance_by_layer_from_the_top": [["Mo", 26.8], ["Mo", 6.9], ["Mo", 13.0], ["Mo", 6.7], ["Mo", 13.0], ["Mo", 6.9], ["Mo", 26.8]]}, "structure_in_r²SCAN": {"repeat_A": [[3.1541, 0.0, 0.0], [0.0, 3.1541, 0.0]], "currents'_directions": {"[001]": [1.0, 0.0, 0.0], "[011]": [0.707, -0.707, 0.0]}, "atoms_A": [["Mo", 0.0, 0.0, 7.674], ["Mo", 1.577, 1.577, 9.068], ["Mo", 0.0, 0.0, 10.678], ["Mo", 1.577, 1.577, 12.25], ["Mo", 0.0, 0.0, 13.822], ["Mo", 1.577, 1.577, 15.432], ["Mo", 0.0, 0.0, 16.826]], "their_moments_muB": [0.69, -0.22, 0.19, -0.13, 0.19, -0.22, 0.69]}, "notes_on_the_results": {"doubts": ["It has moments in r²SCAN, unlike the bulk in these runs. r²SCAN tends to overestimate a metal's moments, so they may be too large or spurious.", "The methods differ by over half on the largest moment, which is part of their spread."]}, "run_times": ["r²SCAN relaxation of a bulk crystal, in VASP, 2 runs (1 atoms): 13 to 24 s each on 16 vCPUs (AMD EPYC).", "r²SCAN bands of a bulk crystal, in VASP (1 atoms): 185 s on 16 vCPUs (AMD EPYC).", "PBEsol relaxation of a bulk crystal, in VASP, 2 runs (1 atoms): 6 to 12 s each on 16 vCPUs (AMD EPYC).", "PBEsol bands of a bulk crystal, in VASP (1 atoms): 104 s on 16 vCPUs (AMD EPYC).", "RPBE relaxation of a bulk crystal, in VASP, 2 runs (1 atoms): 9 to 10 s each on 16 vCPUs (AMD EPYC).", "RPBE bands of a bulk crystal, in VASP (1 atoms): 79 s on 16 vCPUs (AMD EPYC).", "PBEsol bands with spin–orbit coupling of a bulk crystal, in VASP (1 atoms): 336 s on 16 vCPUs (AMD EPYC).", "PBEsol relaxation of a film, in VASP, 2 runs (7 atoms): 67 to 456 s each on 16 vCPUs (Intel Xeon).", "r²SCAN relaxation of a film, in VASP, 2 runs (7 atoms): 299 to 617 s each on 16 vCPUs (AMD EPYC).", "r²SCAN single point of a film, in VASP, 3 runs (7 atoms): 236 to 504 s each on 16 vCPUs (AMD EPYC).", "r²SCAN bands of a film, in VASP (7 atoms): 6,568 s on 16 vCPUs (Intel Xeon).", "r²SCAN single point of a bulk crystal, in VASP (1 atoms): 25 s on 16 vCPUs (Intel Xeon).", "PBEsol bands of a film, in VASP (7 atoms): 3,608 s on 16 vCPUs (AMD EPYC).", "PBEsol single point of a film, in VASP (7 atoms): 162 s on 16 vCPUs (AMD EPYC).", "PBEsol single point of a bulk crystal, in VASP (1 atoms): 27 s on 16 vCPUs (Intel Xeon).", "RPBE bands of a film, in VASP (7 atoms): 2,776 s on 16 vCPUs (Intel Xeon).", "RPBE single point of a film, in VASP (7 atoms): 286 s on 16 vCPUs (AMD EPYC).", "RPBE single point of a bulk crystal, in VASP (1 atoms): 15 s on 16 vCPUs (AMD EPYC).", "PBEsol bands with spin–orbit coupling of a film, in VASP (7 atoms): 6,056 s on 16 vCPUs (Intel Xeon)."]}